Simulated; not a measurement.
{"formula": "CaPdGa3", "space_group": "Cmcm", "property": "electric field gradients and quadrupole couplings", "method": {"name": "r²SCAN", "program": "our DFT code", "known_error": "In our tests on 74 crystals, 83 quadrupole couplings of various elements lay typically 10% from the measured ones, and within 25% four times in five, though small ones can be far off."}, "notes": ["The gradients are for atoms at rest. Vzz is the tensor's principal value of largest size. A coupling is the size of eQVzz/h, for the isotope's tabulated quadrupole moment Q (Stone, IAEA, INDC(NDS)-0833, 2021). A site's number counts its element's sites in the structure's order.", "The gradient at Pd is what is left of large parts that cancel. In our repeats of gradients over 0.3 × 10²¹ V/m² that passed our other checks, our DFT code's and VASP's sizes differed by over a quarter at 3 of 36 sites of Pd and 12 of 55 of Pt."], "caution": "Some of these results are doubtful; see the notes after them.", "values": {"sites": {"Ca": {"Vzz_1e21_V_per_m2": -1.16, "asymmetry": 0.34, "isotope": "43Ca", "quadrupole_coupling_size_MHz": 1.15, "highest_NQR_line_MHz": 0.243}, "Pd": {"Vzz_1e21_V_per_m2": 3.07, "asymmetry": 0.41, "isotope": "105Pd", "quadrupole_coupling_size_MHz": 49.1, "highest_NQR_line_MHz": 14.3}, "Ga1": {"Vzz_1e21_V_per_m2": 3.38, "asymmetry": 0.98, "isotope": "69Ga", "quadrupole_coupling_size_MHz": 14.0, "highest_NQR_line_MHz": 8.02}, "Ga2": {"Vzz_1e21_V_per_m2": 2.73, "asymmetry": 0.57, "Vzz_axis": "at 51° to its shortest bond (to Pd)", "isotope": "69Ga", "quadrupole_coupling_size_MHz": 11.3, "highest_NQR_line_MHz": 5.95}}}, "structure": {"cell": {"a": 6.379, "b": 10.257, "c": 5.804}, "sites": [["Ca", "4c", 0, 0.2321, 0.25], ["Pd", "4c", 0, 0.9056, 0.25], ["Ga", "4c", 0, 0.6665, 0.25], ["Ga", "8e", 0.2865, 0, 0]], "relaxed_in": "r²SCAN", "starting_structure": "a guess, made by putting other elements into another crystal's structure, and relaxing or resizing it with learned potentials"}, "ground_state": {"method": "r²SCAN", "program": "our DFT code", "energy_above_hull_meV_per_atom": 0, "magnetic_order": "none"}, "notes_on_the_results": {"notes": ["By Löwdin's projections, Ga1's p orbital along the axis of Vzz holds 0.73 electrons, and the two across it 0.78 each on average; Ga2's p orbital along the axis of Vzz holds 0.68 electrons, and the two across it 0.76 each on average. These counts move charge from anions to cations, so they compare only between sites with like neighbours, and to about 0.03 electron. In our tests an imbalance of under 0.2 electron followed the gradient poorly.", "At Ca and Pd, a coarser mesh of k-points may change the gradient by up to a quarter, or by 0.04 × 10²¹ V/m² where it is small.", "Where the asymmetry is near 1, Vzz's sign and axis say little.", "The remaining notes are on the crystal's structure and ground state.", "Learned potentials relaxed some other structures of this formula and put them higher, and DFT didn't calculate them, so one may still be lower."]}, "run_times": {"this_property": ["Our DFT code, r²SCAN single point with electric field gradients, 2 runs (10 atoms): 16 s (1,152 k-points) and 23 s (2,048 k-points) on 16 vCPUs (AMD EPYC).", "Our DFT code, r²SCAN single point (10 atoms, 448 k-points): 37 s on 4 vCPUs (AMD EPYC).", "Together these used 13 vCPU-minutes."]}}